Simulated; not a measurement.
{"material": "amorphous Zn₇₉In₂₁ oxide", "nominal_atomic_percent": {"In": 9.98, "O": 52.49, "Zn": 37.53}, "how_its_cells_were_made": "The learned potential PET-MAD-S 1.6 cooled 6 melts of about 100 atoms (starting temperature 2800 to 3200 K) at 61 to 180 K/ps, with its pressure corrected to DFT's, to 45% of their starting temperature, and then to 300 K in a few ps. VASP, in r²SCAN+rVV10 without spin, then relaxed each glass's atoms and volume at 0 K. Springs kept the hot anions from pairing. So fast a quench leaves more disorder than a real glass has, and the composition may really crystallise or unmix.", "cells": 6, "density": {"method": "The volume that VASP's r²SCAN+rVV10 gave after the learned potential's quench.", "known_error": "It was 4% from the measured density (root mean square) in 45 oxide glasses and dense films.", "g_per_cm3": 5.93}, "thermal_conductivity": {"method": "Calculated by the harmonic theory of Allen and Feldman, in r²SCAN+rVV10 without spin, by our plane-wave PAW DFT code. That relaxed each cell's atoms again at its volume, to 0.003 eV/Å, and found its force constants by perturbation theory, at 500 eV and Γ. They were interpolated to 4×4×4 wavevectors, with the long-ranged forces of the Born charges. A mode's diffusivity sums its couplings to the others by the heat flux, and we gave that sum's delta function a Gaussian's standard deviation of 0.9 to 0.94 meV, which is four spacings of the lower half of the modes. The modes have Bose–Einstein statistics, and the structure is frozen at every temperature. Anharmonicity, the long free paths of sound waves, any electrons' heat and a film's interfaces are left out.", "known_error": "It usually reads low, and it failed its check on films. For about 55 bulk oxide glasses at room temperature, it gave a median 0.8 of the measured value, and 0.65 to 1.1 for eight in ten. About a quarter of those were measured as diffusivities, which we multiplied by our own heat capacities. For 19 oxide and nitride films the median was 0.8 too, but that range was 0.5 to 1.6, and it predicted the changes between one laboratory's films no better than assuming none. In–Zn and In–Ga–Zn oxides read 0.45 to 0.75, and no oxide of Hf or Zr could be checked. Other temperatures are nearly unchecked, and the cold values can be much lower still, as Si₃N₄'s was at 100 K.", "numerical_tests": "In tests on three to fourteen oxide cells each, other k-points, a higher cutoff or HSE06 moved the value at 300 K by under 2%. Twice the atoms moved Al₂O₃'s by 2%, and SiO₂'s by −1 ± 8%. VASP's force constants, with our own sum, agreed within 3% in two cells.", "cautions": ["Some of these results are doubtful; see the notes after them."], "at_300_k_w_per_m_k": 0.793, "its_standard_error_over_the_cells": 0.009, "by_cell_at_300_k_w_per_m_k": {"1": 0.825, "2": 0.807, "3": 0.773, "4": 0.804, "5": 0.764, "6": 0.786}, "thermal_diffusivity_at_300_k_mm2_per_s": 0.294, "by_temperature_w_per_m_k": {"100 K": 0.477, "150 K": 0.608, "200 K": 0.696, "250 K": 0.754, "300 K": 0.793, "400 K": 0.84, "500 K": 0.864, "600 K": 0.878}, "notes_on_the_results": {"cautions": ["In cell 5, some interpolated modes away from Γ are imaginary, and are left out."]}}, "minimum_thermal_conductivity": {"method": "Cahill and Pohl's formula, for comparison, with the speeds of sound from Voigt's averages of VASP's r²SCAN+rVV10 elastic constants. For those a learned potential proposed how the ions follow a strain.", "known_error": "For about 75 oxides and nitrides, the value at 300 K was a median 1.0 times the measured one, and 0.7 to 1.6 for eight in ten. Such cells' Young's moduli average about a fifth under the measured ones, so the speeds are probably a tenth low.", "longitudinal_and_transverse_speeds_km_per_s": [5.08, 2.42], "at_300_k_w_per_m_k": 0.92, "at_high_temperature_w_per_m_k": 1.0}, "thermodynamics": {"method": "Our harmonic sums over the same r²SCAN+rVV10 modes of our DFT code, at constant volume.", "known_error": "They weren't checked against measurements. They leave out anharmonicity, expansion, the glass transition and the configurational entropy.", "heat_capacity_j_per_g_k": {"100 K": 0.217, "150 K": 0.307, "200 K": 0.374, "250 K": 0.422, "300 K": 0.455, "400 K": 0.495, "500 K": 0.517, "600 K": 0.53}, "vibrational_entropy_at_300_k_j_per_k_and_mole_of_atoms": 23.6, "zero_point_energy_mev_per_atom": 57.3}, "vibrations": {"method": "Our sums over the same harmonic r²SCAN+rVV10 modes and Allen–Feldman diffusivities of our DFT code, with the cells pooled. A participation ratio is 1 where all atoms share a mode's energy equally.", "known_error": "They weren't checked against measurements. In four cells of various glasses, VASP's wavenumbers agreed within about 5 cm⁻¹ (root mean square). So small a cell describes the lowest band poorly, and overstates a localised mode's participation ratio.", "columns": ["per cent of the modes", "their mean diffusivity in mm²/s", "per cent of the conductivity at 300 K", "their mean participation ratio at Γ", "per cent of the infrared intensity at Γ, by the Born charges of every cell"], "by_wavenumber_per_cm": {"0 to 50": [2.0, 0.794, 6.5, 0.17, 0.2], "50 to 100": [11.7, 0.415, 20.2, 0.33, 1.3], "100 to 150": [14.6, 0.387, 23.0, 0.35, 1.7], "150 to 200": [9.5, 0.36, 13.5, 0.37, 2.5], "200 to 250": [8.2, 0.265, 8.3, 0.37, 3.7], "250 to 300": [6.5, 0.146, 3.5, 0.29, 7.8], "300 to 350": [5.8, 0.166, 3.3, 0.21, 15.6], "350 to 400": [6.9, 0.203, 4.5, 0.24, 22.2], "400 to 450": [7.2, 0.235, 5.1, 0.27, 20.0], "450 to 500": [7.4, 0.231, 4.7, 0.26, 10.8], "500 to 550": [7.0, 0.211, 3.8, 0.26, 6.6], "550 to 600": [6.5, 0.169, 2.6, 0.2, 3.9], "600 to 650": [4.9, 0.085, 0.9, 0.12, 2.5], "650 to 700": [1.7, 0.036, 0.1, 0.04, 1.1]}}, "dielectric_response": {"method": "Perturbation theory in r²SCAN+rVV10 by our DFT code, on a shifted 2×2×2 mesh, with the ions' part from the harmonic modes at Γ. One soft mode can dominate that part in a cell, so these are medians over every cell.", "known_error": "These weren't themselves checked against measurements. In 356 oxide cells both constants were a median 2% above those of a method in VASP, whose static constant erred by about 25% against measured oxides. That one was 1.6 to 1.8 times too high for five of nine films with much La or Zr, and only 0.4 to 0.6 of the four highest measured constants, those of Nb₂O₅, SrTa₂O₆, LaLuO₃ and a bismuth borate.", "electronic_dielectric_constant": 4.48, "static_dielectric_constant": 14.2, "mean_born_charges_e": {"In": 3.14, "O": -2.1, "Zn": 2.1}}, "notes_on_the_results": {"remarks": ["1 of the 6 melts showed Bragg peaks at first, and ended amorphous only when cooled again, faster."]}, "run_times": ["r²SCAN+rVV10 relaxation, perturbation theory with a field and Allen–Feldman sums in our DFT code, 6 runs (99 to 101 atoms): 669 to 857 s each on 16 vCPUs (AMD EPYC)."]}